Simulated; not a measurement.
{"formula": "Na3CoPd3O8", "space_group": "C2/m", "property": "relaxed structure and formation energy", "method": {"name": "r²SCAN+U (U = 2.3 eV on Co)", "program": "dft", "known_error": "On oxides and halides with a U in our tests, it missed measured formation enthalpies by 0.03 eV per atom and volumes by 1% on average. Its competing phases and elements may have used any of our builds. Put on one zero, their energies agreed within 0.13 meV per atom in nine of ten, but about one magnetic run in fifty ended in another state."}, "notes": ["A learned potential took the relaxation's first steps, and DFT finished it. No distortion of lower symmetry was looked for, except any that an order of spins or orbitals brings, so the crystal may be unstable against one.", "The hull is built from a list of measured and predicted phases of these elements, in the same method. Most of those were relaxed by a learned potential and then loosely by DFT, which in a few left the potential's cell as it was.", "The energies of the metals with a U, and of O₂, F₂ and Cl₂, each have a shift that is fitted to measured formation enthalpies.", "A label such as Na1 counts that element's sites, in the structure's order.", "The formation energy is relative to bcc Na, Co's fitted energy, fcc Pd (ferromagnetic in r²SCAN, unlike the real metal; the moments lower that metal by about 10 meV per Pd atom) and O₂'s fitted energy.", "Our list of phases has no other structure of this formula, so none was compared.", "Its gap is called direct or indirect in the zone of the magnetic cell, which is twice as large as the crystal's primitive cell and folds its bands.", "r²SCAN+U can choose the wrong magnetic order, or give one to a crystal that really has none."], "caution": "Some of these results are doubtful; see the notes after them.", "values": {"formation_energy_eV_per_atom": -1.103, "energy_above_hull_meV_per_atom": 62, "band_gap_eV": 0.61, "gap_is_direct": false, "least_direct_gap_eV": 0.81, "density_g_per_cm3": 5.47, "volume_Å3_per_atom": 11.64, "magnetic_order": "antiferromagnetic", "kind_of_order_is_decided_in_this_method": true, "net_moment_μB_per_formula_unit": 0.0, "dimensions_of_bonding": 3, "is_polar": false, "nearest_neighbours_Å": {"Pd–O": 2.03, "Co–O": 2.05, "Na–O": 2.28}, "neighbours": {"Na1": "6 O (2 at 2.28 and 4 at 2.39 Å) [NaO₆ octahedron, angles 78 to 102°]", "Na2": "6 O (2 at 2.36, 2 at 2.37 and 2 at 2.56 Å) [NaO₆ octahedron, angles 79 to 101°]", "Co": "6 O (4 at 2.05 and 2 at 2.16 Å) [CoO₆ octahedron, angles 80 to 100°]", "Pd1": "6 O (4 at 2.03 and 2 at 2.31 Å)", "Pd2": "6 O at 2.03 Å [PdO₆ octahedron, angles 83 to 97°]", "O1 and O3": "2 Pd at 2.03 Å, 1 Co at 2.05 to 2.16 Å and 2 Na at 2.37 to 2.56 Å", "O2": "3 Pd (2 at 2.03 and 1 at 2.31 Å, the nearest two 96° apart) and 3 Na (1 at 2.28 and 2 at 2.36 Å)"}, "shortest_distances_of_other_pairs_Å": {"Na–Na": 3.02, "Co–Pd": 3.02, "Pd–Pd": 3.02, "Na–Co": 3.17, "Na–Pd": 3.17}, "lowest_mixture_of_other_formulas": [{"formula": "Na2PdO3", "space_group": "Fddd", "share_of_atoms": 0.48, "formation_energy_eV_per_atom": -1.326, "structure_is_by_analogy": true}, {"formula": "NaPd3O6", "space_group": "P2/m", "share_of_atoms": 0.222, "formation_energy_eV_per_atom": -0.841, "structure_is_from": "our own calculations"}, {"formula": "Co3O4", "space_group": "Fd-3m", "share_of_atoms": 0.156, "formation_energy_eV_per_atom": -1.309, "structure_is_from": "the Materials Project"}, {"formula": "NaPd3O4", "space_group": "Pm-3n", "share_of_atoms": 0.142, "formation_energy_eV_per_atom": -0.965, "structure_is_from": "the Materials Project"}], "energy_above_that_mixture_meV_per_atom": 62}, "structure": {"cell": {"a": 10.894, "b": 6.048, "c": 6.334, "beta": 123.19}, "sites": [["Na", "2a", 0, 0, 0], ["Na", "4e", 0.25, 0.25, 0], ["Co", "2c", 0, 0, 0.5], ["Pd", "2d", 0, 0.5, 0.5], ["Pd", "4f", 0.25, 0.25, 0.5], ["O", "4i", 0.2358, 0, 0.6984], ["O", "4i", 0.2476, 0, 0.2847], ["O", "8j", 0.028, 0.2527, 0.3134]], "relaxed_in": "r²SCAN+U (U = 2.3 eV on Co)", "before_relaxation": {"source": "a calculated one from the Alexandria database", "space_group": "C2/m", "cell": {"a": 10.884, "b": 6.094, "c": 6.451, "beta": 122.35}, "sites": [["Na", "2a", 0, 0, 0], ["Na", "4e", 0.25, 0.25, 0], ["Co", "2c", 0, 0, 0.5], ["Pd", "2d", 0, 0.5, 0.5], ["Pd", "4f", 0.25, 0.25, 0.5], ["O", "4i", 0.2108, 0, 0.6906], ["O", "4i", 0.2456, 0, 0.2847], ["O", "8j", 0.02, 0.2381, 0.3166]]}}, "notes_on_the_results": {"notes": ["Through its 6 O, each Na shares edges with 4 Na, 2 Co and 4 Pd, and corners with 6 Pd. Through its 6 O, Co shares edges with 6 Na and 6 Pd. Through its 6 O, each Pd shares edges with 4 Na, 2 Co and 4 Pd, and corners with 6 Na.", "Occupations of the d shells' natural orbitals, out of 1 for each spin, with U = 2.3 eV on Co: Co, majority 1.00 × 2, 0.99 × 3 and minority 0.97 × 2, 0.18, 0.12, 0.05.", "The electrons with a U may settle in several states, and this is the lowest that a search found in this cell.", "The crystal has moments on Pd, which has no U, and in our tests on such compounds the gap in r²SCAN+U was typically a third of HSE06's."]}, "run_times": {"relaxation_and_ground_state": ["The learned potential PET-OMat, first guess at the structure, which DFT may not use (15 atoms): 11 s on 4 vCPUs (Intel Xeon).", "r²SCAN+U single point, 12 runs (15 atoms): from 15 s (120 k-points, light settings) to 59 s (48 k-points, spin-polarised) on 4 vCPUs (Intel Xeon), summing to 7.1 min.", "r²SCAN+U single point, 32 runs (spin-polarised): from 12 s (15 atoms, 120 k-points, light settings) to 4.3 min (30 atoms, 108 k-points) on 16 vCPUs, summing to 18 min.", "r²SCAN+U search for the lowest filling of the orbitals, 5 runs (spin-polarised, light settings): from 93 s to 9.9 min (both of those: 15 atoms, 16 k-points) on 4 vCPUs (Intel Xeon), summing to 24 min.", "r²SCAN+U relaxation, 7 runs: from 23 s (15 atoms, 120 k-points, spin-polarised, 5 steps) to 4.4 min (30 atoms, 108 k-points, spin-polarised, 12 steps) on 16 vCPUs (Intel Xeon), summing to 14 min.", "r²SCAN+U relaxation, with its SCF unconverged, 4 runs (spin-polarised): from 3.5 min (15 atoms, 200 k-points, 2 steps) to 58 min (30 atoms, 108 k-points, 8 steps) on 16 vCPUs (Intel Xeon), summing to 86 min.", "r²SCAN+U relaxation, 2 runs (30 atoms, 108 k-points, spin-polarised, 10 steps): 35 to 56 min each on 32 vCPUs (Intel Xeon).", "r²SCAN+U relaxation, 6 runs (spin-polarised): from 5.8 min (30 atoms, 64 k-points, 5 steps) to 20 min (15 atoms, 200 k-points, 10 steps) on 16 vCPUs (Intel Xeon), summing to 67 min.", "r²SCAN+U single point, 14 runs (spin-polarised): from 22 s (15 atoms, 120 k-points, light settings) to 3.0 min (30 atoms, 64 k-points, light settings) on 16 vCPUs (Intel Xeon), summing to 17 min.", "r²SCAN+U single point with band energies, 3 runs (30 atoms, 108 k-points, spin-polarised): from 2.1 min (bands at 30 k-points) to 5.6 min (bands at 239 k-points) on 16 vCPUs (Intel Xeon), summing to 10 min.", "Together these used 107 vCPU-hours."]}}